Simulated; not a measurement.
{"material": "amorphous Ga₀.₈Ta₀.₂O₁.₇ on GaN", "family": "amorphous insulators on GaN and silicon carbide", "design": {"channel": "GaN", "host": "Ga", "guest": "Ta", "share": 0.2, "nitrogen": 0}, "what": "one periodic stack of amorphous Ga₀.₈Ta₀.₂O₁.₇ and GaN(0001), with two interfaces", "formula": "Ga155Ta9H18N120O84", "method": "Quenched from the melt with the learned potential PET-MAD, and partly relaxed in r²SCAN with the channel's inner planes held. The barriers use this stack's line-up, HSE06 edges for the channel, and dielectric-dependent PBE0 edges for the vibrating glass. The channel is two mirrored halves, whose backs are capped with hydrogen and face each other across a gap.", "check_against_measurements": {"summary": "Barriers for holes were compared with 18 photoemission values from three groups, mostly of simple oxides on GaN. A change of insulator within one group's values was 0.63 eV off, against 1.03 eV for predicting no change, but among the metal oxides alone it was hardly better than predicting no change. Barriers for electrons failed the same check (1.6 eV off, no better than no change), and oxynitrides, the interface's own dipole and the other properties are unchecked.", "properties": {"barrier for holes": {"bar": "missed, with an error in a change of 0.63 eV, where 0.5 was allowed and predicting no change gives 1.03", "least_change_taken_as_resolved": "0.65 eV"}}, "failed": {"barrier for electrons": "an error in a change of 1.63 eV, against a bar of 0.50 and 1.60 for predicting no change"}}, "known_limit": "Against 12 measured cases on GaN and SiC, ten of this method's conduction edges were within about 0.8 eV, as often high as low. MgO's was about 3 eV too low, and that of an oxide of Al and Ti 1.5 eV too high. So a change in the barrier for electrons between insulators was no better than predicting none.", "caveats": ["By our own rule, a cell is partly crystallised if its cations' strongest Bragg peak is over half a perfect crystal's. Glassy ones have 0.15 to 0.4 of it, and some lie between.", "The hybrid's gaps of these glasses can miss those of real films by about 2 eV either way. Silica's is 9.9 eV against a measured 8.9 (Afanas'ev and Stesmans, 2000), and MgO's barriers on GaN are 2.3 eV for holes and 0.1 for electrons, against a measured 1.2 and 2.8 (Supardan and colleagues, 2019)."], "against_photoemission": "This very pair wasn't compared. In the check's Ga₂O₃ on GaN, the insulator's conduction edge over the channel's valence edge is 0.38 eV below one group's measured value, and the barrier for holes is within 0.1 eV of one group's measured value. This design may miss by another amount.", "quench_ps": 13.8, "partly_crystallised": false, "strongest_bragg_peak_of_the_cations": 0.327, "barriers_ev": {"electrons": 0.888, "holes": 1.44}, "r2scan_gap_at_one_k_point_ev": 2.251, "largest_force_left_ev_angstrom": 0.086, "structure_from_learned_potential": {"lattice_angstrom": [[9.567, 5.524, 0.0], [-9.567, 5.524, 0.0], [0.0, 0.0, 45.76]], "sites_fractional": [["Ga", 0.9926, 0.4955, 0.6128], ["Ga", 0.1671, 0.8345, 0.6136], ["Ga", 0.0064, 0.0059, 0.612], ["Ga", 0.172, 0.3369, 0.6105], ["Ga", 0.3364, 0.6708, 0.6102], ["Ga", 0.3345, 0.1669, 0.6115], ["Ga", 0.5001, 0.504, 0.6141], ["Ga", 0.6747, 0.8401, 0.6149], ["Ga", 0.504, 0.0028, 0.6116], ["Ga", 0.6645, 0.3418, 0.6148], ["Ga", 0.8449, 0.6732, 0.6133], ["Ga", 0.8363, 0.167, 0.6116], ["N", 0.1631, 0.6645, 0.6], ["N", 0.3356, 0.9999, 0.5987], ["N", 0.1715, 0.1704, 0.5977], ["N", 0.3368, 0.5037, 0.5979], ["N", 0.5082, 0.8384, 0.5984], ["N", 0.499, 0.3371, 0.5993], ["N", 0.6728, 0.6707, 0.6014], ["N", 0.8371, 0.001, 0.5982], ["N", 0.6707, 0.1755, 0.6001], ["N", 0.8312, 0.5016, 0.5987], ["N", 0.0063, 0.8402, 0.598], ["N", 0.0028, 0.3343, 0.5983], ["Ga", 0.1653, 0.6663, 0.5567], ["Ga", 0.3333, 0.9996, 0.5563], ["Ga", 0.1671, 0.1667, 0.5557], ["Ga", 0.3342, 0.5002, 0.5558], ["Ga", 0.5022, 0.8346, 0.5561], ["Ga", 0.5004, 0.3343, 0.5567], ["Ga", 0.6679, 0.6677, 0.5575], ["Ga", 0.8335, 0.9995, 0.5562], ["Ga", 0.6676, 0.1689, 0.5569], ["Ga", 0.8327, 0.5, 0.5565], ["Ga", 0.001, 0.8344, 0.5561], ["Ga", 0.0004, 0.3335, 0.556], ["N", 0.0, 0.5, 0.5424], ["N", 0.1667, 0.8333, 0.5424], ["N", 0.0, 0.0, 0.5424], ["N", 0.1667, 0.3333, 0.5424], ["N", 0.3333, 0.6667, 0.5424], ["N", 0.3333, 0.1667, 0.5424], ["N", 0.5, 0.5, 0.5424], ["N", 0.6667, 0.8333, 0.5424], ["N", 0.5, 0.0, 0.5424], ["N", 0.6667, 0.3333, 0.5424], ["N", 0.8333, 0.6667, 0.5424], ["N", 0.8333, 0.1667, 0.5424], ["Ga", 0.0, 0.5, 0.4996], ["Ga", 0.1667, 0.8333, 0.4996], ["Ga", 0.0, 0.0, 0.4996], ["Ga", 0.1667, 0.3333, 0.4996], ["Ga", 0.3333, 0.6667, 0.4996], ["Ga", 0.3333, 0.1667, 0.4996], ["Ga", 0.5, 0.5, 0.4996], ["Ga", 0.6667, 0.8333, 0.4996], ["Ga", 0.5, 0.0, 0.4996], ["Ga", 0.6667, 0.3333, 0.4996], ["Ga", 0.8333, 0.6667, 0.4996], ["Ga", 0.8333, 0.1667, 0.4996], ["N", 0.1667, 0.6667, 0.4856], ["N", 0.3333, 1.0, 0.4856], ["N", 0.1667, 0.1667, 0.4856], ["N", 0.3333, 0.5, 0.4856], ["N", 0.5, 0.8333, 0.4856], ["N", 0.5, 0.3333, 0.4856], ["N", 0.6667, 0.6667, 0.4856], ["N", 0.8333, 1.0, 0.4856], ["N", 0.6667, 0.1667, 0.4856], ["N", 0.8333, 0.5, 0.4856], ["N", 0.0, 0.8333, 0.4856], ["N", 1.0, 0.3333, 0.4856], ["Ga", 0.1667, 0.6667, 0.4429], ["Ga", 0.3333, 1.0, 0.4429], ["Ga", 0.1667, 0.1667, 0.4429], ["Ga", 0.3333, 0.5, 0.4429], ["Ga", 0.5, 0.8333, 0.4429], ["Ga", 0.5, 0.3333, 0.4429], ["Ga", 0.6667, 0.6667, 0.4429], ["Ga", 0.8333, 1.0, 0.4429], ["Ga", 0.6667, 0.1667, 0.4429], ["Ga", 0.8333, 0.5, 0.4429], ["Ga", 0.0, 0.8333, 0.4429], ["Ga", 1.0, 0.3333, 0.4429], ["N", 0.0, 0.5, 0.4289], ["N", 0.1667, 0.8333, 0.4289], ["N", 0.0, 0.0, 0.4289], ["N", 0.1667, 0.3333, 0.4289], ["N", 0.3333, 0.6667, 0.4289], ["N", 0.3333, 0.1667, 0.4289], ["N", 0.5, 0.5, 0.4289], ["N", 0.6667, 0.8333, 0.4289], ["N", 0.5, 0.0, 0.4289], ["N", 0.6667, 0.3333, 0.4289], ["N", 0.8333, 0.6667, 0.4289], ["N", 0.8333, 0.1667, 0.4289], ["Ga", 0.0, 0.5, 0.3861], ["Ga", 0.1667, 0.8333, 0.3861], ["Ga", 0.0, 0.0, 0.3861], ["Ga", 0.1667, 0.3333, 0.3861], ["Ga", 0.3333, 0.6667, 0.3861], ["Ga", 0.3333, 0.1667, 0.3861], ["Ga", 0.5, 0.5, 0.3861], ["Ga", 0.6667, 0.8333, 0.3861], ["Ga", 0.5, 0.0, 0.3861], ["Ga", 0.6667, 0.3333, 0.3861], ["Ga", 0.8333, 0.6667, 0.3861], ["Ga", 0.8333, 0.1667, 0.3861], ["N", 0.1667, 0.6667, 0.3721], ["N", 0.3333, 1.0, 0.3721], ["N", 0.1667, 0.1667, 0.3721], ["N", 0.3333, 0.5, 0.3721], ["N", 0.5, 0.8333, 0.3721], ["N", 0.5, 0.3333, 0.3721], ["N", 0.6667, 0.6667, 0.3721], ["N", 0.8333, 1.0, 0.3721], ["N", 0.6667, 0.1667, 0.3721], ["N", 0.8333, 0.5, 0.3721], ["N", 0.0, 0.8333, 0.3721], ["N", 1.0, 0.3333, 0.3721], ["H", 0.3333, 1.0, 0.3498], ["H", 0.1667, 0.1667, 0.3498], ["H", 0.3333, 0.5, 0.3498], ["H", 0.5, 0.8333, 0.3498], ["H", 0.6667, 0.6667, 0.3498], ["H", 0.6667, 0.1667, 0.3498], ["H", 0.8333, 0.5, 0.3498], ["H", 0.0, 0.8333, 0.3498], ["H", 1.0, 0.3333, 0.3498], ["Ga", 0.0009, 0.5028, 0.0012], ["Ga", 0.1676, 0.8345, 0.9987], ["Ga", 0.0003, 0.9967, 0.0009], ["Ga", 0.1655, 0.3361, 0.9976], ["Ga", 0.3378, 0.6669, 0.0012], ["Ga", 0.3382, 0.1682, 0.9988], ["Ga", 0.5037, 0.5017, 0.0002], ["Ga", 0.6706, 0.8346, 0.0018], ["Ga", 0.5062, 0.0026, 0.9997], ["Ga", 0.6662, 0.3328, 0.0006], ["Ga", 0.835, 0.6691, 0.0006], ["Ga", 0.8359, 0.1687, 0.0], ["N", 0.1716, 0.6706, 0.014], ["N", 0.3362, 0.9996, 0.0132], ["N", 0.1688, 0.1693, 0.012], ["N", 0.3333, 0.4965, 0.0138], ["N", 0.5024, 0.8348, 0.0142], ["N", 0.4992, 0.3339, 0.0145], ["N", 0.6691, 0.6678, 0.0151], ["N", 0.8367, 0.0019, 0.0148], ["N", 0.6705, 0.169, 0.0146], ["N", 0.8332, 0.501, 0.0141], ["N", 0.0021, 0.8328, 0.0148], ["N", 0.0017, 0.3356, 0.014], ["Ga", 0.1676, 0.6679, 0.0566], ["Ga", 0.3336, 0.9996, 0.056], ["Ga", 0.1676, 0.1678, 0.0557], ["Ga", 0.333, 0.4988, 0.0565], ["Ga", 0.5004, 0.8339, 0.0568], ["Ga", 0.4995, 0.3333, 0.0567], ["Ga", 0.6671, 0.6666, 0.0572], ["Ga", 0.834, 0.0005, 0.057], ["Ga", 0.6673, 0.167, 0.0568], ["Ga", 0.833, 0.4999, 0.0567], ["Ga", 0.0004, 0.833, 0.0569], ["Ga", 0.0004, 0.3333, 0.0565], ["N", 0.0, 0.5, 0.0707], ["N", 0.1667, 0.8333, 0.0707], ["N", 0.0, 0.0, 0.0707], ["N", 0.1667, 0.3333, 0.0707], ["N", 0.3333, 0.6667, 0.0707], ["N", 0.3333, 0.1667, 0.0707], ["N", 0.5, 0.5, 0.0707], ["N", 0.6667, 0.8333, 0.0707], ["N", 0.5, 0.0, 0.0707], ["N", 0.6667, 0.3333, 0.0707], ["N", 0.8333, 0.6667, 0.0707], ["N", 0.8333, 0.1667, 0.0707], ["Ga", 0.0, 0.5, 0.1135], ["Ga", 0.1667, 0.8333, 0.1135], ["Ga", 0.0, 0.0, 0.1135], ["Ga", 0.1667, 0.3333, 0.1135], ["Ga", 0.3333, 0.6667, 0.1135], ["Ga", 0.3333, 0.1667, 0.1135], ["Ga", 0.5, 0.5, 0.1135], ["Ga", 0.6667, 0.8333, 0.1135], ["Ga", 0.5, 0.0, 0.1135], ["Ga", 0.6667, 0.3333, 0.1135], ["Ga", 0.8333, 0.6667, 0.1135], ["Ga", 0.8333, 0.1667, 0.1135], ["N", 0.1667, 0.6667, 0.1275], ["N", 0.3333, 1.0, 0.1275], ["N", 0.1667, 0.1667, 0.1275], ["N", 0.3333, 0.5, 0.1275], ["N", 0.5, 0.8333, 0.1275], ["N", 0.5, 0.3333, 0.1275], ["N", 0.6667, 0.6667, 0.1275], ["N", 0.8333, 1.0, 0.1275], ["N", 0.6667, 0.1667, 0.1275], ["N", 0.8333, 0.5, 0.1275], ["N", 0.0, 0.8333, 0.1275], ["N", 1.0, 0.3333, 0.1275], ["Ga", 0.1667, 0.6667, 0.1703], ["Ga", 0.3333, 1.0, 0.1703], ["Ga", 0.1667, 0.1667, 0.1703], ["Ga", 0.3333, 0.5, 0.1703], ["Ga", 0.5, 0.8333, 0.1703], ["Ga", 0.5, 0.3333, 0.1703], ["Ga", 0.6667, 0.6667, 0.1703], ["Ga", 0.8333, 1.0, 0.1703], ["Ga", 0.6667, 0.1667, 0.1703], ["Ga", 0.8333, 0.5, 0.1703], ["Ga", 0.0, 0.8333, 0.1703], ["Ga", 1.0, 0.3333, 0.1703], ["N", 0.0, 0.5, 0.1843], ["N", 0.1667, 0.8333, 0.1843], ["N", 0.0, 0.0, 0.1843], ["N", 0.1667, 0.3333, 0.1843], ["N", 0.3333, 0.6667, 0.1843], ["N", 0.3333, 0.1667, 0.1843], ["N", 0.5, 0.5, 0.1843], ["N", 0.6667, 0.8333, 0.1843], ["N", 0.5, 0.0, 0.1843], ["N", 0.6667, 0.3333, 0.1843], ["N", 0.8333, 0.6667, 0.1843], ["N", 0.8333, 0.1667, 0.1843], ["Ga", 0.0, 0.5, 0.227], ["Ga", 0.1667, 0.8333, 0.227], ["Ga", 0.0, 0.0, 0.227], ["Ga", 0.1667, 0.3333, 0.227], ["Ga", 0.3333, 0.6667, 0.227], ["Ga", 0.3333, 0.1667, 0.227], ["Ga", 0.5, 0.5, 0.227], ["Ga", 0.6667, 0.8333, 0.227], ["Ga", 0.5, 0.0, 0.227], ["Ga", 0.6667, 0.3333, 0.227], ["Ga", 0.8333, 0.6667, 0.227], ["Ga", 0.8333, 0.1667, 0.227], ["N", 0.1667, 0.6667, 0.241], ["N", 0.3333, 1.0, 0.241], ["N", 0.1667, 0.1667, 0.241], ["N", 0.3333, 0.5, 0.241], ["N", 0.5, 0.8333, 0.241], ["N", 0.5, 0.3333, 0.241], ["N", 0.6667, 0.6667, 0.241], ["N", 0.8333, 1.0, 0.241], ["N", 0.6667, 0.1667, 0.241], ["N", 0.8333, 0.5, 0.241], ["N", 0.0, 0.8333, 0.241], ["N", 1.0, 0.3333, 0.241], ["H", 0.3333, 1.0, 0.2633], ["H", 0.1667, 0.1667, 0.2633], ["H", 0.3333, 0.5, 0.2633], ["H", 0.5, 0.8333, 0.2633], ["H", 0.6667, 0.6667, 0.2633], ["H", 0.6667, 0.1667, 0.2633], ["H", 0.8333, 0.5, 0.2633], ["H", 0.0, 0.8333, 0.2633], ["H", 1.0, 0.3333, 0.2633], ["Ta", 0.4658, 0.6635, 0.6797], ["O", 0.1389, 0.3584, 0.7413], ["Ga", 0.5381, 0.4196, 0.6841], ["O", 0.1334, 0.3419, 0.956], ["O", 0.3617, 0.8116, 0.8696], ["O", 0.661, 0.3851, 0.7122], ["O", 0.0323, 0.1644, 0.6959], ["O", 0.6637, 0.5892, 0.8023], ["O", 0.7901, 0.5561, 0.8653], ["Ga", 0.7557, 0.2677, 0.7867], ["O", 0.5894, 0.602, 0.7008], ["O", 0.1864, 0.9683, 0.7011], ["O", 0.1365, 0.3191, 0.8564], ["Ga", 0.0088, 0.6669, 0.9364], ["O", 0.3708, 0.6836, 0.649], ["O", 0.4738, 0.4563, 0.7529], ["Ga", 0.5106, 0.1575, 0.939], ["Ta", 0.939, 0.2143, 0.7283], ["Ga", 0.1716, 0.5249, 0.9438], ["O", 0.1424, 0.8369, 0.9584], ["O", 0.313, 0.5581, 0.7034], ["Ga", 0.2974, 0.3447, 0.7365], ["O", 0.9358, 0.1131, 0.7601], ["O", 0.1461, 0.1454, 0.9188], ["O", 0.9809, 0.8051, 0.912], ["O", 0.8984, 0.5737, 0.6998], ["Ta", 0.2597, 0.8107, 0.8388], ["O", 0.5402, 0.5349, 0.9605], ["O", 0.6537, 0.1955, 0.9117], ["Ga", 0.3442, 0.8328, 0.9096], ["O", 0.2081, 0.1488, 0.7504], ["O", 0.8446, 0.5108, 0.9183], ["O", 0.1936, 0.8499, 0.6539], ["O", 0.8604, 0.0974, 0.837], ["Ga", 0.6258, 0.9053, 0.733], ["O", 0.2908, 0.9289, 0.7633], ["O", 0.0303, 0.0216, 0.652], ["Ga", 0.4624, 0.972, 0.7828], ["O", 0.7945, 0.6583, 0.7484], ["O", 0.844, 0.1523, 0.96], ["Ga", 0.0011, 0.3083, 0.6668], ["O", 0.9985, 0.5322, 0.7539], ["O", 0.969, 0.6798, 0.8031], ["O", 0.8391, 0.0003, 0.9184], ["Ga", 0.6182, 0.631, 0.7402], ["Ta", 0.3093, 0.0563, 0.7356], ["O", 0.1635, 0.3248, 0.6512], ["O", 0.5455, 0.0272, 0.9599], ["O", 0.9223, 0.9026, 0.7926], ["O", 0.1123, 0.1306, 0.8138], ["Ta", 0.7398, 0.3601, 0.8881], ["Ga", 0.8231, 0.511, 0.7385], ["Ga", 0.331, 0.6353, 0.7955], ["Ga", 0.4589, 0.4292, 0.8891], ["Ga", 0.8477, 0.8394, 0.9339], ["O", 0.9198, 0.358, 0.8085], ["Ga", 0.8414, 0.7117, 0.7872], ["O", 0.5019, 0.5288, 0.8544], ["O", 0.3483, 0.1492, 0.9587], ["O", 0.0045, 0.392, 0.7032], ["Ga", 0.9638, 0.2914, 0.8443], ["O", 0.7242, 0.4109, 0.774], ["O", 0.1586, 0.7083, 0.706], ["Ga", 0.6807, 0.6013, 0.8424], ["O", 0.9272, 0.6913, 0.6493], ["O", 0.6519, 0.3849, 0.6547], ["O", 0.6398, 0.3324, 0.9612], ["Ga", 0.6145, 0.1955, 0.7259], ["O", 0.3456, 0.299, 0.6999], ["O", 0.6145, 0.2848, 0.8561], ["O", 0.3262, 0.1556, 0.6523], ["O", 0.3365, 0.9995, 0.8275], ["Ga", 0.0626, 0.0772, 0.7767], ["Ga", 0.6629, 0.0286, 0.6735], ["Ga", 0.5553, 0.4056, 0.7828], ["O", 0.5298, 0.8455, 0.6971], ["O", 0.5884, 0.1382, 0.8026], ["Ga", 0.7961, 0.4, 0.6792], ["O", 0.4438, 0.0735, 0.7047], ["Ta", 0.5157, 0.6681, 0.9341], ["O", 0.387, 0.5239, 0.9101], ["O", 0.2818, 0.6449, 0.7572], ["O", 0.913, 0.8348, 0.6971], ["Ga", 0.6871, 0.5006, 0.9412], ["O", 0.8361, 0.6711, 0.9596], ["O", 0.0227, 0.5311, 0.9617], ["O", 0.5726, 0.0195, 0.7493], ["O", 0.8893, 0.3467, 0.873], ["O", 0.6726, 0.8362, 0.9614], ["O", 0.0983, 0.7757, 0.8574], ["Ta", 0.0263, 0.7648, 0.6843], ["O", 0.4846, 0.5141, 0.6542], ["Ga", 0.4808, 0.1789, 0.8307], ["O", 0.5078, 0.0134, 0.652], ["Ga", 0.9329, 0.7381, 0.8739], ["O", 0.176, 0.6242, 0.8171], ["Ga", 0.8813, 0.965, 0.679], ["O", 0.8452, 0.1416, 0.6519], ["O", 0.4338, 0.2974, 0.811], ["Ga", 0.1568, 0.189, 0.88], ["Ta", 0.9433, 0.9892, 0.8334], ["O", 0.0479, 0.011, 0.8662], ["O", 0.0003, 0.9875, 0.9602], ["O", 0.7863, 0.0193, 0.7091], ["O", 0.3485, 0.6388, 0.9612], ["Ga", 0.0099, 0.5473, 0.7962], ["Ga", 0.9962, 0.144, 0.941], ["O", 0.6076, 0.7711, 0.7565], ["Ga", 0.195, 0.0079, 0.9367], ["O", 0.7272, 0.207, 0.6926], ["Ga", 0.3462, 0.009, 0.6701], ["O", 0.3425, 0.9989, 0.9156], ["O", 0.5765, 0.3925, 0.9091], ["O", 0.5134, 0.8367, 0.9196], ["O", 0.417, 0.8223, 0.8066], ["O", 0.6952, 0.8664, 0.6561], ["O", 0.6805, 0.6954, 0.9154], ["O", 0.1771, 0.6627, 0.918], ["O", 0.4784, 0.2058, 0.7512], ["O", 0.8259, 0.7922, 0.8473], ["Ga", 0.334, 0.3772, 0.833], ["O", 0.3258, 0.4748, 0.8022], ["Ga", 0.1902, 0.1857, 0.6723], ["Ga", 0.6849, 0.9998, 0.9396], ["Ta", 0.1584, 0.5647, 0.7269], ["O", 0.8016, 0.2527, 0.7473], ["O", 0.3375, 0.2716, 0.8669], ["O", 0.9376, 0.4248, 0.6506]]}, "structure_after_r2scan": {"lattice_angstrom": [[9.567, 5.524, 0.0], [-9.567, 5.524, 0.0], [0.0, 0.0, 45.76]], "sites_fractional": [["Ga", 0.9921, 0.4946, 0.6132], ["Ga", 0.1652, 0.8313, 0.614], ["Ga", 0.0044, 0.0031, 0.6122], ["Ga", 0.1707, 0.3351, 0.6108], ["Ga", 0.3338, 0.6669, 0.6109], ["Ga", 0.3332, 0.1644, 0.6121], ["Ga", 0.4976, 0.4995, 0.6142], ["Ga", 0.6738, 0.8391, 0.615], ["Ga", 0.5022, 0.0002, 0.6122], ["Ga", 0.6635, 0.3387, 0.615], ["Ga", 0.8427, 0.6702, 0.6133], ["Ga", 0.8356, 0.1666, 0.6106], ["N", 0.1622, 0.663, 0.6], ["N", 0.3342, 0.9974, 0.5991], ["N", 0.1701, 0.1683, 0.5981], ["N", 0.3357, 0.5011, 0.5979], ["N", 0.5054, 0.835, 0.5992], ["N", 0.4981, 0.334, 0.5995], ["N", 0.6704, 0.6683, 0.6019], ["N", 0.8364, 0.9998, 0.5981], ["N", 0.6678, 0.1721, 0.5999], ["N", 0.8299, 0.4991, 0.5988], ["N", 0.0048, 0.8376, 0.5983], ["N", 0.0027, 0.3342, 0.5982], ["Ga", 0.1654, 0.6661, 0.5568], ["Ga", 0.3331, 0.9993, 0.5565], ["Ga", 0.167, 0.1666, 0.5559], ["Ga", 0.334, 0.4999, 0.5558], ["Ga", 0.5017, 0.834, 0.5565], ["Ga", 0.5001, 0.3337, 0.5568], ["Ga", 0.6674, 0.6672, 0.5577], ["Ga", 0.8336, 0.9992, 0.556], ["Ga", 0.6666, 0.1682, 0.5568], ["Ga", 0.8325, 0.4996, 0.5565], ["Ga", 0.0009, 0.834, 0.5562], ["Ga", 0.0007, 0.3339, 0.5559], ["N", 0.0, 0.5, 0.5424], ["N", 0.1667, 0.8333, 0.5424], ["N", 0.0, 0.0, 0.5424], ["N", 0.1667, 0.3333, 0.5424], ["N", 0.3333, 0.6667, 0.5424], ["N", 0.3333, 0.1667, 0.5424], ["N", 0.5, 0.5, 0.5424], ["N", 0.6667, 0.8333, 0.5424], ["N", 0.5, 0.0, 0.5424], ["N", 0.6667, 0.3333, 0.5424], ["N", 0.8333, 0.6667, 0.5424], ["N", 0.8333, 0.1667, 0.5424], ["Ga", 0.0, 0.5, 0.4996], ["Ga", 0.1667, 0.8333, 0.4996], ["Ga", 0.0, 0.0, 0.4996], ["Ga", 0.1667, 0.3333, 0.4996], ["Ga", 0.3333, 0.6667, 0.4996], ["Ga", 0.3333, 0.1667, 0.4996], ["Ga", 0.5, 0.5, 0.4996], ["Ga", 0.6667, 0.8333, 0.4996], ["Ga", 0.5, 0.0, 0.4996], ["Ga", 0.6667, 0.3333, 0.4996], ["Ga", 0.8333, 0.6667, 0.4996], ["Ga", 0.8333, 0.1667, 0.4996], ["N", 0.1667, 0.6667, 0.4856], ["N", 0.3333, 1.0, 0.4856], ["N", 0.1667, 0.1667, 0.4856], ["N", 0.3333, 0.5, 0.4856], ["N", 0.5, 0.8333, 0.4856], ["N", 0.5, 0.3333, 0.4856], ["N", 0.6667, 0.6667, 0.4856], ["N", 0.8333, 1.0, 0.4856], ["N", 0.6667, 0.1667, 0.4856], ["N", 0.8333, 0.5, 0.4856], ["N", 0.0, 0.8333, 0.4856], ["N", 1.0, 0.3333, 0.4856], ["Ga", 0.1667, 0.6667, 0.4429], ["Ga", 0.3333, 1.0, 0.4429], ["Ga", 0.1667, 0.1667, 0.4429], ["Ga", 0.3333, 0.5, 0.4429], ["Ga", 0.5, 0.8333, 0.4429], ["Ga", 0.5, 0.3333, 0.4429], ["Ga", 0.6667, 0.6667, 0.4429], ["Ga", 0.8333, 1.0, 0.4429], ["Ga", 0.6667, 0.1667, 0.4429], ["Ga", 0.8333, 0.5, 0.4429], ["Ga", 0.0, 0.8333, 0.4429], ["Ga", 1.0, 0.3333, 0.4429], ["N", 0.0, 0.5, 0.4289], ["N", 0.1667, 0.8333, 0.4289], ["N", 0.0, 0.0, 0.4289], ["N", 0.1667, 0.3333, 0.4289], ["N", 0.3333, 0.6667, 0.4289], ["N", 0.3333, 0.1667, 0.4289], ["N", 0.5, 0.5, 0.4289], ["N", 0.6667, 0.8333, 0.4289], ["N", 0.5, 0.0, 0.4289], ["N", 0.6667, 0.3333, 0.4289], ["N", 0.8333, 0.6667, 0.4289], ["N", 0.8333, 0.1667, 0.4289], ["Ga", 0.0, 0.5, 0.3861], ["Ga", 0.1667, 0.8333, 0.3861], ["Ga", 0.0, 0.0, 0.3861], ["Ga", 0.1667, 0.3333, 0.3861], ["Ga", 0.3333, 0.6667, 0.3861], ["Ga", 0.3333, 0.1667, 0.3861], ["Ga", 0.5, 0.5, 0.3861], ["Ga", 0.6667, 0.8333, 0.3861], ["Ga", 0.5, 0.0, 0.3861], ["Ga", 0.6667, 0.3333, 0.3861], ["Ga", 0.8333, 0.6667, 0.3861], ["Ga", 0.8333, 0.1667, 0.3861], ["N", 0.1667, 0.6667, 0.3721], ["N", 0.3333, 1.0, 0.3721], ["N", 0.1667, 0.1667, 0.3721], ["N", 0.3333, 0.5, 0.3721], ["N", 0.5, 0.8333, 0.3721], ["N", 0.5, 0.3333, 0.3721], ["N", 0.6667, 0.6667, 0.3721], ["N", 0.8333, 1.0, 0.3721], ["N", 0.6667, 0.1667, 0.3721], ["N", 0.8333, 0.5, 0.3721], ["N", 0.0, 0.8333, 0.3721], ["N", 1.0, 0.3333, 0.3721], ["H", 0.3333, 1.0, 0.3498], ["H", 0.1667, 0.1667, 0.3498], ["H", 0.3333, 0.5, 0.3498], ["H", 0.5, 0.8333, 0.3498], ["H", 0.6667, 0.6667, 0.3498], ["H", 0.6667, 0.1667, 0.3498], ["H", 0.8333, 0.5, 0.3498], ["H", 0.0, 0.8333, 0.3498], ["H", 1.0, 0.3333, 0.3498], ["Ga", 0.9967, 0.5009, 0.0014], ["Ga", 0.1637, 0.8328, 0.9986], ["Ga", 0.9961, 0.9946, 0.0012], ["Ga", 0.1618, 0.3341, 0.9977], ["Ga", 0.3339, 0.6652, 0.0014], ["Ga", 0.3342, 0.1665, 0.999], ["Ga", 0.5, 0.5001, 0.0006], ["Ga", 0.6668, 0.8328, 0.0016], ["Ga", 0.5024, 0.0009, 0.9999], ["Ga", 0.6625, 0.3312, 0.0006], ["Ga", 0.8312, 0.6671, 0.0007], ["Ga", 0.8323, 0.1671, 0.0002], ["N", 0.168, 0.6691, 0.0139], ["N", 0.3327, 0.998, 0.0132], ["N", 0.1651, 0.1675, 0.012], ["N", 0.3299, 0.4951, 0.0138], ["N", 0.4991, 0.8332, 0.0142], ["N", 0.4957, 0.3323, 0.0146], ["N", 0.6659, 0.6666, 0.0151], ["N", 0.8328, 0.0001, 0.0149], ["N", 0.6673, 0.1677, 0.0146], ["N", 0.8296, 0.4993, 0.0142], ["N", 0.9987, 0.8309, 0.0148], ["N", 0.9985, 0.3341, 0.014], ["Ga", 0.1672, 0.6679, 0.0565], ["Ga", 0.3331, 0.9994, 0.056], ["Ga", 0.1671, 0.1677, 0.0558], ["Ga", 0.3326, 0.4984, 0.0565], ["Ga", 0.4999, 0.8337, 0.0568], ["Ga", 0.4991, 0.3331, 0.0567], ["Ga", 0.6668, 0.6667, 0.0571], ["Ga", 0.8334, 0.0002, 0.057], ["Ga", 0.667, 0.167, 0.0568], ["Ga", 0.8326, 0.4998, 0.0568], ["Ga", 0.0, 0.8328, 0.0569], ["Ga", 0.0001, 0.3332, 0.0565], ["N", 0.0, 0.5, 0.0707], ["N", 0.1667, 0.8333, 0.0707], ["N", 0.0, 0.0, 0.0707], ["N", 0.1667, 0.3333, 0.0707], ["N", 0.3333, 0.6667, 0.0707], ["N", 0.3333, 0.1667, 0.0707], ["N", 0.5, 0.5, 0.0707], ["N", 0.6667, 0.8333, 0.0707], ["N", 0.5, 0.0, 0.0707], ["N", 0.6667, 0.3333, 0.0707], ["N", 0.8333, 0.6667, 0.0707], ["N", 0.8333, 0.1667, 0.0707], ["Ga", 0.0, 0.5, 0.1135], ["Ga", 0.1667, 0.8333, 0.1135], ["Ga", 0.0, 0.0, 0.1135], ["Ga", 0.1667, 0.3333, 0.1135], ["Ga", 0.3333, 0.6667, 0.1135], ["Ga", 0.3333, 0.1667, 0.1135], ["Ga", 0.5, 0.5, 0.1135], ["Ga", 0.6667, 0.8333, 0.1135], ["Ga", 0.5, 0.0, 0.1135], ["Ga", 0.6667, 0.3333, 0.1135], ["Ga", 0.8333, 0.6667, 0.1135], ["Ga", 0.8333, 0.1667, 0.1135], ["N", 0.1667, 0.6667, 0.1275], ["N", 0.3333, 1.0, 0.1275], ["N", 0.1667, 0.1667, 0.1275], ["N", 0.3333, 0.5, 0.1275], ["N", 0.5, 0.8333, 0.1275], ["N", 0.5, 0.3333, 0.1275], ["N", 0.6667, 0.6667, 0.1275], ["N", 0.8333, 1.0, 0.1275], ["N", 0.6667, 0.1667, 0.1275], ["N", 0.8333, 0.5, 0.1275], ["N", 0.0, 0.8333, 0.1275], ["N", 1.0, 0.3333, 0.1275], ["Ga", 0.1667, 0.6667, 0.1703], ["Ga", 0.3333, 1.0, 0.1703], ["Ga", 0.1667, 0.1667, 0.1703], ["Ga", 0.3333, 0.5, 0.1703], ["Ga", 0.5, 0.8333, 0.1703], ["Ga", 0.5, 0.3333, 0.1703], ["Ga", 0.6667, 0.6667, 0.1703], ["Ga", 0.8333, 1.0, 0.1703], ["Ga", 0.6667, 0.1667, 0.1703], ["Ga", 0.8333, 0.5, 0.1703], ["Ga", 0.0, 0.8333, 0.1703], ["Ga", 1.0, 0.3333, 0.1703], ["N", 0.0, 0.5, 0.1843], ["N", 0.1667, 0.8333, 0.1843], ["N", 0.0, 0.0, 0.1843], ["N", 0.1667, 0.3333, 0.1843], ["N", 0.3333, 0.6667, 0.1843], ["N", 0.3333, 0.1667, 0.1843], ["N", 0.5, 0.5, 0.1843], ["N", 0.6667, 0.8333, 0.1843], ["N", 0.5, 0.0, 0.1843], ["N", 0.6667, 0.3333, 0.1843], ["N", 0.8333, 0.6667, 0.1843], ["N", 0.8333, 0.1667, 0.1843], ["Ga", 0.0, 0.5, 0.227], ["Ga", 0.1667, 0.8333, 0.227], ["Ga", 0.0, 0.0, 0.227], ["Ga", 0.1667, 0.3333, 0.227], ["Ga", 0.3333, 0.6667, 0.227], ["Ga", 0.3333, 0.1667, 0.227], ["Ga", 0.5, 0.5, 0.227], ["Ga", 0.6667, 0.8333, 0.227], ["Ga", 0.5, 0.0, 0.227], ["Ga", 0.6667, 0.3333, 0.227], ["Ga", 0.8333, 0.6667, 0.227], ["Ga", 0.8333, 0.1667, 0.227], ["N", 0.1667, 0.6667, 0.241], ["N", 0.3333, 1.0, 0.241], ["N", 0.1667, 0.1667, 0.241], ["N", 0.3333, 0.5, 0.241], ["N", 0.5, 0.8333, 0.241], ["N", 0.5, 0.3333, 0.241], ["N", 0.6667, 0.6667, 0.241], ["N", 0.8333, 1.0, 0.241], ["N", 0.6667, 0.1667, 0.241], ["N", 0.8333, 0.5, 0.241], ["N", 0.0, 0.8333, 0.241], ["N", 1.0, 0.3333, 0.241], ["H", 0.3333, 1.0, 0.2633], ["H", 0.1667, 0.1667, 0.2633], ["H", 0.3333, 0.5, 0.2633], ["H", 0.5, 0.8333, 0.2633], ["H", 0.6667, 0.6667, 0.2633], ["H", 0.6667, 0.1667, 0.2633], ["H", 0.8333, 0.5, 0.2633], ["H", 0.0, 0.8333, 0.2633], ["H", 1.0, 0.3333, 0.2633], ["Ta", 0.4285, 0.6209, 0.6815], ["O", 0.1042, 0.3345, 0.743], ["Ga", 0.5261, 0.3986, 0.6843], ["O", 0.125, 0.3369, 0.9563], ["O", 0.3421, 0.7984, 0.8696], ["O", 0.6474, 0.3696, 0.7128], ["O", 0.011, 0.1523, 0.695], ["O", 0.6378, 0.5691, 0.8022], ["O", 0.7677, 0.5429, 0.8655], ["Ga", 0.7335, 0.2526, 0.7881], ["O", 0.5638, 0.5748, 0.7018], ["O", 0.1741, 0.9508, 0.7022], ["O", 0.1148, 0.303, 0.8573], ["Ga", 0.9964, 0.6605, 0.9363], ["O", 0.3472, 0.6565, 0.65], ["O", 0.4444, 0.4378, 0.7537], ["Ga", 0.5016, 0.1538, 0.9391], ["Ta", 0.9086, 0.1955, 0.7275], ["Ga", 0.1621, 0.5197, 0.9439], ["O", 0.1323, 0.8324, 0.9584], ["O", 0.2768, 0.5115, 0.7057], ["Ga", 0.2694, 0.3329, 0.7358], ["O", 0.9051, 0.0823, 0.7569], ["O", 0.1342, 0.1355, 0.9186], ["O", 0.9658, 0.7962, 0.9118], ["O", 0.8849, 0.5654, 0.701], ["Ta", 0.2377, 0.7965, 0.8391], ["O", 0.5311, 0.5307, 0.9608], ["O", 0.644, 0.189, 0.9121], ["Ga", 0.3321, 0.8264, 0.9094], ["O", 0.1872, 0.1352, 0.751], ["O", 0.8303, 0.5033, 0.9181], ["O", 0.1879, 0.8419, 0.6544], ["O", 0.8358, 0.0837, 0.8381], ["Ga", 0.6023, 0.8815, 0.7322], ["O", 0.2737, 0.9203, 0.7637], ["O", 0.025, 0.0141, 0.6524], ["Ga", 0.4439, 0.955, 0.7823], ["O", 0.7702, 0.6413, 0.7487], ["O", 0.8358, 0.1465, 0.9603], ["Ga", 0.9995, 0.3076, 0.6671], ["O", 0.9774, 0.5166, 0.7548], ["O", 0.9459, 0.6666, 0.8032], ["O", 0.8287, 0.994, 0.9185], ["Ga", 0.5919, 0.6112, 0.7413], ["Ta", 0.2925, 0.0488, 0.7363], ["O", 0.1592, 0.3189, 0.6515], ["O", 0.537, 0.0233, 0.9601], ["O", 0.8956, 0.8855, 0.7929], ["O", 0.083, 0.1169, 0.8129], ["Ta", 0.7243, 0.3516, 0.8878], ["Ga", 0.8023, 0.4973, 0.7392], ["Ga", 0.3085, 0.6194, 0.7965], ["Ga", 0.4392, 0.4148, 0.8897], ["Ga", 0.8365, 0.8326, 0.934], ["O", 0.8978, 0.3435, 0.8096], ["Ga", 0.8149, 0.6952, 0.7876], ["O", 0.4806, 0.5146, 0.855], ["O", 0.3389, 0.1442, 0.9589], ["O", 0.9834, 0.3799, 0.7036], ["Ga", 0.9444, 0.277, 0.8448], ["O", 0.7049, 0.3968, 0.775], ["O", 0.1463, 0.6917, 0.7063], ["Ga", 0.6583, 0.5871, 0.8421], ["O", 0.9186, 0.6859, 0.6499], ["O", 0.6486, 0.3708, 0.6555], ["O", 0.6308, 0.3283, 0.9615], ["Ga", 0.5994, 0.1811, 0.7267], ["O", 0.3255, 0.2775, 0.701], ["O", 0.5946, 0.2691, 0.8567], ["O", 0.3203, 0.1471, 0.6527], ["O", 0.3119, 0.9858, 0.8292], ["Ga", 0.0343, 0.0585, 0.776], ["Ga", 0.67, 0.0317, 0.6716], ["Ga", 0.5288, 0.38, 0.7817], ["O", 0.4972, 0.7943, 0.6992], ["O", 0.5656, 0.1196, 0.8031], ["Ga", 0.7955, 0.393, 0.6801], ["O", 0.432, 0.0717, 0.7051], ["Ta", 0.504, 0.662, 0.9339], ["O", 0.3735, 0.5149, 0.9108], ["O", 0.264, 0.6266, 0.7579], ["O", 0.9042, 0.8247, 0.698], ["Ga", 0.6747, 0.4952, 0.941], ["O", 0.8276, 0.6655, 0.9598], ["O", 0.0135, 0.5261, 0.9618], ["O", 0.5505, 0.9981, 0.7484], ["O", 0.8745, 0.3397, 0.8731], ["O", 0.6625, 0.8314, 0.9612], ["O", 0.076, 0.7581, 0.858], ["Ta", 0.0175, 0.7545, 0.6849], ["O", 0.47, 0.4896, 0.6544], ["Ga", 0.4597, 0.1625, 0.8314], ["O", 0.5047, 0.0047, 0.6531], ["Ga", 0.9114, 0.7262, 0.8738], ["O", 0.1529, 0.609, 0.8175], ["Ga", 0.8741, 0.954, 0.6795], ["O", 0.8415, 0.1514, 0.6506], ["O", 0.4133, 0.2813, 0.8117], ["Ga", 0.137, 0.172, 0.8796], ["Ta", 0.9184, 0.9754, 0.8333], ["O", 0.0276, 0.9956, 0.8654], ["O", 0.9899, 0.9822, 0.9605], ["O", 0.7595, 0.9984, 0.7076], ["O", 0.3393, 0.634, 0.9613], ["Ga", 0.9855, 0.5325, 0.7974], ["Ga", 0.9865, 0.1373, 0.9412], ["O", 0.5931, 0.7572, 0.7579], ["Ga", 0.1864, 0.0029, 0.9368], ["O", 0.7256, 0.1987, 0.6945], ["Ga", 0.3402, 0.0002, 0.6706], ["O", 0.3325, 0.9928, 0.9158], ["O", 0.558, 0.3799, 0.9099], ["O", 0.5014, 0.8299, 0.9195], ["O", 0.3947, 0.8078, 0.8069], ["O", 0.7005, 0.8771, 0.6556], ["O", 0.6693, 0.686, 0.9159], ["O", 0.1661, 0.6574, 0.9185], ["O", 0.4641, 0.1953, 0.7525], ["O", 0.8021, 0.7774, 0.8475], ["Ga", 0.3184, 0.3644, 0.8334], ["O", 0.2995, 0.4579, 0.8035], ["Ga", 0.1795, 0.1758, 0.6721], ["Ga", 0.6754, 0.9957, 0.9395], ["Ta", 0.1343, 0.5467, 0.7287], ["O", 0.7784, 0.2347, 0.7491], ["O", 0.319, 0.2573, 0.8673], ["O", 0.9434, 0.4316, 0.6515]]}, "definitions": "The barrier for holes is the channel's valence edge less the insulator's, and that for electrons is the insulator's conduction edge less the channel's. By our own rule, the glass's valence edge passes over one filled level for every 20 anions, which in oxides usually puts it 0.2 to 0.7 eV under the highest, and with nitrogen can put it further. Its conduction edge passes over up to as many empty levels that are spread over fewer than ten atoms.", "run_times": ["r²SCAN and HSE06 on the channel's crystal (4 atoms): 11 s on 16 vCPUs (Intel Xeon).", "melt, quench and vibrations of the glass with PET-MAD, 6 runs (119 atoms): 1,304 to 4,100 s each on 4 vCPUs (AMD EPYC, Intel Xeon).", "r²SCAN relaxation of the glass in the DFT code, 6 runs (119 atoms): 457 to 924 s each on 16 vCPUs (AMD EPYC, Intel Xeon).", "levels of the glass in the DFT code, once with HSE06 and twice with dielectric-dependent PBE0, 6 runs (119 atoms): 410 to 1,255 s each on 16 vCPUs (AMD EPYC, Intel Xeon).", "melt and quench of the insulator on the channel with PET-MAD, 10 runs (296 atoms): 1,293 to 9,352 s each on 16 vCPUs (AMD EPYC).", "r²SCAN relaxation of the stack in the DFT code, 10 runs (386 atoms): 459 to 924 s each on 16 vCPUs (Intel Xeon)."]}